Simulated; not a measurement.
{"formula": "C20H13I", "space_group": "R-3", "property": "refractive index and optical absorption", "method": {"name": "r²SCAN+rVV10 by independent particles, moved to HSE06's gap, without excitons, local fields, phonons or spin–orbit coupling", "program": "dft", "known_error": "In our tests on three crystals of molecules or rare-gas atoms the refractive index was 6 to 9% too high, partly because their relaxed cells are denser than the measured ones."}, "notes": ["Local fields, which are strong in a molecule or a molecular ion, would lower the index most along its bonds, and can halve the birefringence. If p, d or f levels of I form a band edge, spin–orbit coupling mixes them, which can brighten a weak or forbidden transition, though not one that parity forbids, and can shrink the spread between polarisations.", "The onsets rest on HSE06's gap, which is too narrow in such crystals, and leave out excitons, which lower a real edge and so take back much of that error, or reverse it. In our two tests, that gap lay 0.3 and 0.4 eV above the measured edge of absorption.", "Coordinates of k are in the reciprocal axes of the conventional cell.", "The remaining notes are on the crystal's structure and ground state.", "In a crystal of molecules, the gap in r²SCAN+rVV10 was typically 35 to 45% narrower than by G₀W₀ in our tests."], "values": {"refractive_index_at_long_wavelengths": 1.9, "electronic_permittivity": 3.59, "refractive_index_at_589_nm": 1.95, "refractive_index_at_589_nm_by_polarisation": {"across c": 1.88, "along c": 2.09}, "birefringence_at_long_wavelengths": 0.195, "birefringence_at_589_nm": 0.21, "abbe_number": 22, "onset_of_direct_absorption_at_1_per_μm_eV": 4.7, "onset_above_band_gap_eV": 0.73, "onset_of_direct_absorption_at_10_per_μm_eV": 4.77, "direct_absorption_at_589_nm_per_μm": 0, "efficiency_of_an_ideal_solar_cell_0.5_μm_thick_by_direct_absorption_percent": 0.0}, "structure": {"cell": {"a": 11.664, "c": 17.554}, "sites": [["C", "6c", 0, 0, 0.1291], ["C", "6c", 0, 0, 0.2761], ["C", "18f", 0.0017, 0.1205, 0.1628], ["C", "18f", 0.0031, 0.1226, 0.2426], ["C", "18f", 0.0029, 0.2228, 0.1221], ["C", "18f", 0.0012, 0.3455, 0.9067], ["C", "18f", 0.0077, 0.3294, 0.1609], ["C", "18f", 0.0083, 0.2286, 0.2812], ["H", "6c", 0, 0, 0.067], ["H", "18f", 0.0002, 0.2193, 0.0602], ["H", "18f", 0.0088, 0.4102, 0.1299], ["H", "18f", 0.0113, 0.2313, 0.3429], ["H", "18f", 0.0162, 0.4159, 0.27], ["I", "6c", 0, 0, 0.3992]], "relaxed_in": "r²SCAN+rVV10", "starting_structure": "a measured one from the Crystallography Open Database"}, "ground_state": {"method": "r²SCAN+rVV10", "program": "dft", "energy_above_hull_meV_per_atom": 177, "magnetic_order": "none"}, "notes_on_the_results": {"notes": ["Every transition is moved up by 0.70 eV, which makes the least direct gap 3.97 eV, as in HSE06. That is also its band gap, to within 0.02 eV.", "The transition across r²SCAN+rVV10's least direct gap, at the zone-boundary point k = (0, 0.5, 1), is weak: its Kane energy 2|p|²/m is 0.02 eV, as a mean over polarisations (0.02 across c and 0.01 along c). The first transition at that point whose mean Kane energy is 1 eV or more lies 1.07 eV higher.", "Direct absorption that is under 1 per μm, but can still matter in a thick piece, begins at the least direct gap of 3.97 eV.", "Some polarisation reaches 1 per μm at 4.52 eV, and at 4.75 eV all of them do, a spread of 0.23 eV. By axis, it is first reached at 4.69 eV across c and 4.52 eV along c. In between, the strongest absorption falls back to 0.25 per μm, at 4.62 eV.", "Up to 11 eV, the mean ε₂, smoothed by 0.1 eV, has peaks of 11 at 6.0 eV and 1.7 at 7.8 eV."]}, "run_times": {"this_property": ["HSE06 single point with band energies (68 atoms, 3×3×3 k-mesh, bands at 4 k-points): 57 s on 32 vCPUs (Intel Xeon).", "r²SCAN+rVV10 single point with independent-particle optics (68 atoms, 32 k-points, 276 bands, k·p interpolation between the k-points): 35 s on 16 vCPUs (AMD EPYC).", "r²SCAN+rVV10 single point with independent-particle optics (68 atoms, 32 k-points, 1 k-point for the optics, 96 empty bands): 22 s on 16 vCPUs (AMD EPYC).", "Together these used 46 vCPU-minutes."]}}